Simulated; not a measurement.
{"formula": "Cu3Ag", "space_group": "C2/m", "property": "electric field gradients and quadrupole couplings", "method": {"name": "r²SCAN", "program": "dft", "known_error": "In our tests on 74 crystals, 83 quadrupole couplings of various elements lay typically 10% from the measured ones, and within 25% four times in five, though small ones can be far off."}, "notes": ["The gradients are for atoms at rest. Vzz is the tensor's principal value of largest size. A coupling is the size of eQVzz/h, for the isotope's tabulated quadrupole moment Q (Stone, IAEA, INDC(NDS)-0833, 2021). A site's number counts its element's sites in the structure's order."], "caution": "Some of these results are doubtful; see the notes after them.", "values": {"sites": {"Cu1": {"Vzz_1e21_V_per_m2": 0.31, "asymmetry": 0.81, "Vzz_axis": "at 39° to its shortest bond (to Cu)", "isotope": "63Cu", "quadrupole_coupling_size_MHz": 1.66, "highest_NQR_line_MHz": 0.915}, "Cu2": {"Vzz_1e21_V_per_m2": -0.17, "asymmetry": 0.83, "Vzz_axis": "along b", "isotope": "63Cu", "quadrupole_coupling_size_MHz": 0.891, "highest_NQR_line_MHz": 0.494}, "Cu3": {"Vzz_1e21_V_per_m2": 0.44, "asymmetry": 0.24, "Vzz_axis": "at 61° to its shortest bond (to Cu)", "isotope": "63Cu", "quadrupole_coupling_size_MHz": 2.34, "highest_NQR_line_MHz": 1.18}, "Ag": {"Vzz_1e21_V_per_m2": 1.22, "asymmetry": 0.6}}}, "structure": {"cell": {"a": 8.475, "b": 3.643, "c": 7.516, "beta": 116.76}, "sites": [["Cu", "4i", 0.1182, 0, 0.4406], ["Cu", "4i", 0.1317, 0, 0.9342], ["Cu", "4i", 0.3795, 0, 0.3211], ["Ag", "4i", 0.3734, 0, 0.8055]], "relaxed_in": "r²SCAN", "starting_structure": "a calculated one from the Open Quantum Materials Database"}, "ground_state": {"method": "r²SCAN", "program": "dft", "energy_above_hull_meV_per_atom": 97, "magnetic_order": "none"}, "notes_on_the_results": {"notes": ["At Cu2, a coarser mesh of k-points changes the gradient by 15%.", "By Löwdin's projections, Cu1's d orbitals hold 9.82 electrons, and dxy + dx²−y² − (dxz + dyz)/2 − dz² is 0.00, with z along the axis of Vzz; Cu2's d orbitals hold 9.83 electrons, and dxy + dx²−y² − (dxz + dyz)/2 − dz² is 0.00, with z along the axis of Vzz; Cu3's d orbitals hold 9.82 electrons, and dxy + dx²−y² − (dxz + dyz)/2 − dz² is 0.00, with z along the axis of Vzz. These counts move charge from anions to cations, so they compare only between sites with like neighbours, and to about 0.03 electron. A positive imbalance makes Vzz more positive, but uneven p orbitals, which aren't counted, often outweigh it.", "At Ag, a coarser mesh of k-points may change the gradient by up to a quarter, or by 0.04 × 10²¹ V/m² where it is small.", "Where the asymmetry is near 1, Vzz's sign and axis say little.", "The remaining notes are on the crystal's structure and ground state.", "Another structure of this formula, one from OQMD in space group P4/nmm, lies 39 meV per atom below the crystal."]}, "run_times": {"this_property": ["r²SCAN single point with electric field gradients, 2 runs (8 atoms): 26 s (1,944 k-points) and 52 s (3,840 k-points) on 16 vCPUs (AMD EPYC).", "r²SCAN single point (8 atoms, 882 k-points): 24 s on 16 vCPUs (Intel Xeon).", "Together these used 27 vCPU-minutes."]}}